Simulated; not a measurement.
{"formula": "CuFeO2", "space_group": "R-3m", "property": "the optical frequencies, with the atoms that move in each", "method": {"name": "lattice dynamics at Γ, starting from the crystal as relaxed in BLYP", "program": "our DFT code", "run_in": "BLYP", "as_run": ["Our DFT code calculated the vibrations at Γ by perturbation theory in BLYP, for the relaxed crystal, in its magnetic order and averaged over that order's domains."], "in_general": "The harmonic frequencies at the zone centre of the primitive cell are calculated in the ground state's own method and magnetic order, for a metal or an insulator. They leave out the longitudinal shift, anharmonicity and the rest of the zone, so they can't show that a crystal is stable. Against 15 or more crystals' measurements, r²SCAN's and HSE06's highest frequency was typically 2 or 3% off, more if soft. Our DFT code gives the force constants, or VASP the forces on displaced atoms, from which our own scripts take them. The scripts impose the crystal's symmetry and the acoustic sum rule, and find the modes."}, "notes": ["Our DFT code calculated the vibrations at Γ by perturbation theory in BLYP, for the relaxed crystal, in its magnetic order and averaged over that order's domains."], "values": {"lowest_optical_vibration_at_Γ_in_cm⁻¹": 102, "highest_vibration_at_Γ_without_the_longitudinal_shift_in_cm⁻¹": 603}, "structure": {"cell": {"a": 3.111, "c": 17.273}, "sites": [["Cu", "3a", 0, 0, 0], ["Fe", "3b", 0, 0, 0.5], ["O", "6c", 0, 0, 0.107]], "relaxed_in": "BLYP", "starting_structure": "a measured one from the Crystallography Open Database"}, "notes_on_the_results": {"notes": ["Optical vibrations at Γ in cm⁻¹, each with the element that has the largest share of its kinetic energy: 102 (×2, 52% Fe), 240 (×2, 79% O), 273 (×2, 100% O), 281 (62% Fe), 555 (74% O), 603 (100% O). In a polar crystal these are the transverse frequencies.", "Each element's frequency in cm⁻¹, if one of its atoms moved in every primitive cell, all in step, with the other atoms held, as a root mean square over sites and directions: Cu 204, Fe 160 and O 373. That leaves out the forces between an atom and its own copies, the nearest 3.1 Å away, so an atom that moved alone could be far faster. The root mean square of all the frequencies at Γ, with the three acoustic ones as zero, is 294 cm⁻¹."]}, "run_times": {"this_calculation": ["Our DFT code, BLYP DFPT Γ-point phonons with their ground state (16 atoms, 192 k-points, spin-polarised): 16 min on 16 vCPUs (AMD EPYC)."]}}